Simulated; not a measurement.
{"step": "SiN(C(CH3)(NCH3))(CH3)* → Me-amd* + Si*", "abbreviations": {"Me-amd": "N,N'-dimethylacetamidinate, C4H9N2"}, "face": "Ru(10-11)", "about": "Part of a network of reactions for the thermal atomic layer deposition of Ru on itself. The slab was cut from the crystal at rev-vdW-DF2's lattice (a = 2.711, c = 4.276 Å), and is 6.5 Å thick, with its lowest 50% of atoms held. In rev-vdW-DF2 its surface energy is 10% above that of the lowest face that was tried, (0001). In rev-vdW-DF2's tests of this slab with Cl, CO and an adatom, a finer k-mesh than the energies' moved an energy of adsorption by up to 0.02 eV (1.0%), a wider cell (where the site was the same) by 0.008 eV (0.4%), and more held layers by 0.09 eV (4.8%), where the percentages are of those energies' mean size.", "method": "Plane-wave PAW DFT in our DFT code. rev-vdW-DF2 made the structures and vibrations, from starts that learned potentials proposed, and r²SCAN+rVV10, optB88-vdW and RPBE are single points on those structures. optB88-vdW is close kin to rev-vdW-DF2, so their agreement shows little, and RPBE has no dispersion, so it binds large fragments too weakly. A star marks what is adsorbed. Each fragment is alone in its cell on a clean face, where a film that grows is crowded and rough. Energies are electronic, with no zero-point energy unless they say so. The slab is Ru56, with its lowest 28 atoms held, in a cell of 0.93 nm² by 25 Å, with a dipole correction. Its k-mesh is 2×2 shifted for structures and 3×3 for energies, which are extrapolated from a Gaussian smearing of 0.2 eV. Each energy had a search for lower electronic states. rev-vdW-DF2's also tested for a magnet, and the other methods have spin only where it found one. Wavenumbers are with the slab held still, so by the reduced mass the stretch of a bond to one of its atoms is too low, by up to about half where that atom is much the lighter. Reactants and products are each at their lowest found, and apart, from runs that aren't among those timed here. Atoms count as bonded within 1.22 times the sum of their covalent radii plus 0.1 Å, and hollows of different stacking aren't told apart.", "search": "The learned potential PET-MAD began 18 scans and 40 guesses with the bonds half made, and refined the lowest, which it also tried at 24 other places. Another learned potential climbed from 32 copies of the lowest tops. DFT tried 3 of the lowest paths, and a lower one may exist. Moves between sites and conformers are taken to be faster than the step. One calculator jumped between all these structures, which is the likely cause of any warning on its trajectory's energy.", "known_errors": ["Against 15 barriers of small molecules on Ru, Rh, Ir and NiAl, derived from measurements (three are those of functionals that match molecular beams, one of them RPBE), the mean absolute error was 0.41 eV (46% of the mean size) in rev-vdW-DF2, 0.50 (55%) in r²SCAN+rVV10, 0.35 (39%) in optB88-vdW and 0.16 (18%) in RPBE. On average rev-vdW-DF2 put the 7 from the gas 0.56 eV (77%) too low, the 5 splittings on the surface 0.29 eV (31%) too low and the 3 recombinations 0.28 eV (22%) too high. In rev-vdW-DF2, 29 differences between them of over 0.2 eV (0.87 on average) were 58% off, and 86% had the right sign. So rev-vdW-DF2 missed our pass mark (0.2 eV and 25%, with differences under 50% off and 85% right in sign). RPBE met it. Trends between faces are barely tested. No measured case had a halogen, a precursor or a large ligand, or was on Mo or a silicide.", "A random 162 steps were searched again on PET-MAD alone, about three times as hard and from another seed. In rev-vdW-DF2 its top was over 0.1 eV lower (about 14% of a typical barrier) in 24, and that much higher in 11. Only 10 of the lower ones were converged saddles that lead to the products, and those were at most 0.5 eV lower.", "As a test of the program alone, VASP made r²SCAN+rVV10 single points on the same structures for 1099 steps of smaller fragments without spin. Its barriers differed from our DFT code's by a mean 0.004 eV (0.6% of their mean size), and by at most 0.03."], "outcome": "The top is a saddle that was converged on DFT's forces, with a negative curvature along its mode. DFT relaxations from its two sides gave the structures before and after it. Those could stop at 0.05 eV/Å, so either may be a shelf and no true minimum.", "top_above_the_reactants_eV": {"rev-vdW-DF2": 0.72, "r²SCAN+rVV10": 0.78, "optB88-vdW": 0.63, "RPBE": 0.42, "range": "0.36 eV, 56% of their mean size (0.15 eV without RPBE)"}, "reaction_energy_eV": {"rev-vdW-DF2": -0.38, "r²SCAN+rVV10": -0.43, "optB88-vdW": -0.38, "RPBE": -0.37, "range": "0.06 eV, 15% of their mean size (0.05 eV without RPBE)", "signs": "agree"}, "rates": {"about": "By transition-state theory, at kT/h over the highest in free energy of the top and the two sides, with no tunnelling, diffusion or count of equivalent paths. Where two fragments meet, a constant is per site, and is to be multiplied by both coverages. The adsorbate's atoms vibrate harmonically on a rigid slab, with imaginary modes and those under 50 cm⁻¹ raised to that, which understates the entropy of what is loosely bound.", "°C": [200, 300, 400], "forward": {"rev-vdW-DF2_zero_point_change_to_the_top_eV": 0.0, "rev-vdW-DF2_prefactor_over_the_top_at_300_°C_per_s": "6.2e+13", "log10_rate_constant_per_s": {"rev-vdW-DF2": [6.2, 7.5, 8.5], "r²SCAN+rVV10": [5.4, 6.9, 8.0], "optB88-vdW": [7.0, 8.3, 9.1], "RPBE": [9.3, 10.1, 10.7], "range": [3.9, 3.2, 2.7], "range_without_RPBE": [1.6, 1.4, 1.1]}}, "backward": {"rev-vdW-DF2_zero_point_change_to_the_top_eV": 0.01, "rev-vdW-DF2_prefactor_over_the_top_at_300_°C_per_s": "3.6e+13", "log10_rate_constant_per_s": {"rev-vdW-DF2": [1.8, 3.9, 5.3], "r²SCAN+rVV10": [0.5, 2.8, 4.4], "optB88-vdW": [2.7, 4.6, 6.0], "RPBE": [5.0, 6.5, 7.6], "range": [4.5, 3.7, 3.2], "range_without_RPBE": [2.2, 1.8, 1.6]}}}, "in_rev-vdW-DF2": {"apart": {"SiN(C(CH3)(NCH3))(CH3)*": "N to 2 Ru; C to 1 Ru; N to 1 Ru; Si to 4 Ru", "Me-amd*": "N to 2 Ru (×2); C to 2 Ru", "Si*": "Si to 4 Ru"}, "along_the_path": {"before": {"eV_against_the_top_on_the_structures_mesh": -0.08, "parting_N11–Si16_Å": 1.95, "bonded": "N to 1 Ru (×2); Si to 4 Ru"}, "top": {"eV_against_the_top_on_the_structures_mesh": 0.0, "parting_N11–Si16_Å": 2.39, "bonded": "N to 1 Ru (×2); Si to 4 Ru"}, "after": {"eV_against_the_top_on_the_structures_mesh": -0.47, "parting_N11–Si16_Å": 3.28, "bonded": "N to 1 Ru; N to 2 Ru; Si to 4 Ru"}}, "at_the_top": {"bonds_to_the_slab_Å": {"N5–Ru(s)": [2.06], "N11–Ru(s)": [2.18], "Si16–Ru(s)": [2.39, 2.4, 2.41, 2.44]}, "own_bonds_Å": {"C1–N5": 1.47, "N5–C6": 1.32, "C6–C7": 1.51, "C6–N11": 1.36, "N11–C12": 1.47}, "bader_charge_e": 0.1, "bader_charges_e": {"C1": 0.32, "N5": -1.1, "C6": 0.99, "C7": 0.02, "N11": -1.1, "C12": 0.29, "Si16": 0.49}, "work_function_eV": {"clean": 5.2, "with_it": 3.78}, "d_band_centre_of_the_bonded_atoms_when_clean_eV": -1.38, "largest_move_of_a_slab_atom_Å": 0.17, "wavenumbers_cm-1": "120i 43 71 98 125 166 187 208 221 233 259 274 279 305 368 430 515 529 609 804 946 998 1013 1068 1075 1098 1122 1127 1325 1353 1371 1389 1404 1417 1418 1430 1441 1455 1489 2898 2900 2944 2961 2969 2977 2990 3016 3077", "structure_Å": "C1 0.00 0.00 2.91; H2 0.93 -0.55 3.16; H3 -0.48 0.36 3.84; H4 0.29 0.87 2.31; N5 -0.91 -0.83 2.11; C6 -1.68 -1.72 2.72; C7 -1.49 -2.06 4.17; H8 -1.48 -3.15 4.31; H9 -2.31 -1.66 4.78; H10 -0.55 -1.67 4.56; N11 -2.67 -2.34 2.01; C12 -3.40 -3.41 2.70; H13 -3.75 -3.10 3.70; H14 -4.29 -3.66 2.10; H15 -2.78 -4.32 2.79; Si16 -4.27 -0.71 1.31; Ru(s) -0.70 -0.74 0.07; Ru(s) -2.93 -2.14 -0.14; Ru(s) -2.99 0.64 -0.22; Ru(s) -5.73 0.67 0.02; Ru(s) -5.72 -2.14 0.05"}}, "run_times": ["a search for a fragment's poses with the learned potential PET-MAD (72 atoms): 627 s on 16 vCPUs (Intel Xeon).", "a search for a step's saddles with the learned potential PET-MAD (72 atoms): 624 s on 16 vCPUs (Intel Xeon).", "rev-vdW-DF2 search for a saddle and its ends in our DFT code, with the learned potential PET-MAD choosing the steps (72 atoms): 852 s on 16 vCPUs (AMD EPYC).", "rev-vdW-DF2 relaxation of a slab in our DFT code (56 atoms): 27 s on 16 vCPUs (AMD EPYC).", "rev-vdW-DF2 single point on a slab in our DFT code, with a search for lower electronic states, 3 runs (56 to 72 atoms): 19 to 386 s each on 16 vCPUs (AMD EPYC).", "r²SCAN+rVV10 single point on a slab in our DFT code, with a search for lower electronic states, 2 runs (56 to 72 atoms): 107 to 171 s each on 16 vCPUs (AMD EPYC).", "optB88-vdW single point on a slab in our DFT code, with a search for lower electronic states, 2 runs (56 to 72 atoms): 50 to 68 s each on 16 vCPUs (AMD EPYC, Intel Xeon).", "RPBE single point on a slab in our DFT code, with a search for lower electronic states, 2 runs (56 to 72 atoms): 29 to 39 s each on 16 vCPUs (AMD EPYC).", "searches for saddles and their ends with a learned potential, and not DFT (72 atoms): 21 s on one shared H100.", "rev-vdW-DF2 force constants of an adsorbate by finite differences in our DFT code, 3 runs (72 atoms): 421 to 3,327 s each on 16 vCPUs (AMD EPYC, Intel Xeon)."]}